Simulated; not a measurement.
{"formula": "Ru2Ge3", "space_group": "Pbcn", "property": "surface energy and band edges", "of": {"face": "(1 1 0)", "terminations": ["Ge, with Ge at 0.72 Å and Ge at 0.96 Å beneath it as cut", "Ge, with Ge at 0.18 Å and 2 Ru at 1.19 Å beneath it as cut"]}, "method": {"name": "r²SCAN on a slab, with HSE06 for the band edges that are marked so", "program": "dft", "known_error": "In our tests on ten faces, ionisation energies were on average 0.4 eV off in HSE06 and 0.8 in r²SCAN, and up to 1.1 and 1.7 too low (MgO), and seven faces' affinities 0.3 and 0.4 eV off on average, and up to 0.9 and 1.2; the surface energy is untested."}, "notes": ["The band edges given are the crystal's own.", "Broken Ge–Ge bonds may be left dangling, and a face that rebonds can have a far lower energy and other band edges.", "The surface stress is rough: in our test on one face of a metal, it went from 0.8 to 1.9 N/m with the mesh and the thickness.", "The cut parts a slightly buckled plane of atoms, and a face that ends in the whole plane can have very different values.", "The slab's two sides differ, so its energy and stress are their means, and any pair of numbers is in the order of the terminations.", "The slab is bare and stoichiometric. A learned potential (PET-OMat) chose its cut and starting positions, from which r²SCAN relaxed it, with its middle held. A reconstruction may have been missed.", "The remaining notes are on the crystal's structure and ground state.", "In an intermetallic compound, boride, carbide or silicide of a transition metal, the gap in r²SCAN can be too wide as well as too narrow."], "caution": "Some of these results are doubtful; see the notes after them.", "structure": {"cell": {"a": 11.462, "b": 9.248, "c": 5.726}, "sites": [["Ru", "4c", 0, 0.0434, 0.25], ["Ru", "4c", 0, 0.5741, 0.25], ["Ru", "8d", 0.2462, 0.1877, 0.2414], ["Ge", "8d", 0.074, 0.2158, 0.9591], ["Ge", "8d", 0.1344, 0.3989, 0.4025], ["Ge", "8d", 0.1749, 0.0666, 0.5878]], "relaxed_in": "r²SCAN", "starting_structure": "a calculated one from the Materials Project", "slab": {"atoms": 120, "thickness_A": 21.6, "surface_cell": {"a": 5.73, "b": 14.73, "gamma": 90.0}}}, "values": {"mean_surface_energy_J_per_m2": 1.57, "ionisation_energy_eV": [4.52, 4.49], "electron_affinity_eV": [3.99, 3.96], "ionisation_energy_hse06_eV": [4.47, 4.4], "electron_affinity_hse06_eV": [3.6, 3.53], "work_function_eV": [4.6, 4.57], "mean_tensile_surface_stress_averaged_over_directions_N_per_m": 0.9, "outer_atoms_move_out_from_slab_middle_A": [{"Ge": -0.19}, {"Ge": -0.47}]}, "ground_state": {"method": "r²SCAN", "program": "dft", "energy_above_hull_meV_per_atom": 0, "magnetic_order": "none"}, "notes_on_the_results": {"notes": ["Relaxing moves Ge atoms by up to 1.2 Å, so the values are of a face that has rearranged, and may no longer end as it was cut.", "The slab has no gap, because its faces have states of their own or charge passes between them. Moments or a larger reconstruction could open a gap and lower the energy.", "The band edges in HSE06 rest on its gap for the crystal, of 0.87 eV. In our tests on eight semiconductors of Ru or Ir, HSE06's gaps were 0.3 eV wider than measured on average, and r²SCAN's were the nearer in six.", "HSE06 was run on a mesh that is coarse for a slab with no gap, so its band edges are less sure.", "The cut breaks 21.3 Ru–Ge (2.42 to 3.14 Å) and 2.4 Ge–Ge (2.79 Å) bonds per nm², besides 4.7 Ru–Ru (3.09 to 3.12 Å) contacts, for the two new faces together."]}, "run_times": {"this_property": ["The learned potential PET-OMat, first guess at the structure, which DFT may not use (40 atoms): 18 s on 4 vCPUs (AMD EPYC).", "The learned potential PET-OMat, screening and relaxations of candidate slabs, 3 runs (at most 128 atoms): from 65 s (1 face) to 9.7 min (13 faces) on 16 vCPUs (AMD EPYC), summing to 13 min.", "r²SCAN single point, 28 runs: from 20 s (40 atoms, 60 k-points) to 18 min (160 atoms, 30 k-points, cell with vacuum) on 16 vCPUs, summing to 99 min.", "r²SCAN relaxation in a fixed cell, 15 runs (cell with vacuum): from 45 s (40 atoms, 12 k-points, 7 steps) to 9.6 min (160 atoms, 14 k-points, 5 steps) on 16 vCPUs (AMD EPYC), summing to 51 min.", "HSE06 single point with band energies (40 atoms, 16 k-points, bands at 2 k-points): 64 s on 32 vCPUs (AMD EPYC).", "r²SCAN single point with band energies, 3 runs: from 16 s (40 atoms, 45 k-points, bands at 1 k-point) to 9.6 min (120 atoms, 50 k-points, bands at 22 k-points, cell with vacuum) on 16 vCPUs (AMD EPYC), summing to 10 min.", "HSE06 single point, 2 runs (80 atoms, 8 k-points, cell with vacuum): 10 to 16 min each on 32 vCPUs (Intel Xeon).", "HSE06 single point, 3 runs (cell with vacuum): from 3.8 min (40 atoms, 12 k-points) to 14 min (80 atoms, 8 k-points) on 16 vCPUs (AMD EPYC), summing to 29 min.", "Together these used 68 vCPU-hours.", "These runs were for 5 cuts of its faces together."]}}